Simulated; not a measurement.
{"formula": "AgIn0.733Al0.267O2", "space_group": "R-3m", "property": "random alloy", "of": {"alloy": "AgIn1-xAlxO2", "x": 0.267}, "method": {"name": "r²SCAN on a special quasirandom cell of 120 atoms, at 0 K and without the entropy of mixing; the gap is HSE06's without spin–orbit coupling, self-consistent on one k-point, plus what a dense mesh adds in the end members, and with degenerate band edges averaged", "program": "The DFT code, and icet 4.0 for the arrangement", "known_error": "In our tests on 80 compounds of Cu or Ag, HSE06 missed the measured gap by 0.35 eV on average, and was usually too narrow; in 15 alloys, mostly of tetrahedral semiconductors, its bowing was 0.2 eV off on average."}, "notes": ["The distances are means over each shared site's 6 nearest atoms.", "The formation energy is relative to fcc Ag, fcc Al, tetragonal In and O₂ molecules.", "Coordinates of k are in the reciprocal axes of the conventional cell."], "values": {"band_gap_eV": 1.88, "band_gap_with_spin_orbit_eV": 1.87, "gap_type": "indirect", "valence_top_at": "near k = (0.16, 0.42, 1)", "conduction_bottom_at": "Γ", "least_direct_gap_at_the_points_calculated_eV": 2.95, "bowing_at_this_x_eV": 0.26, "end_members_gaps_in_this_structure_eV": {"AgInO2": 1.62, "AgAlO2": 2.81}, "mixing_energy_meV_per_atom": 32.4, "interaction_parameter_eV_per_shared_site": 0.663, "formation_energy_eV_per_atom": -1.461, "density_g_per_cm3": 7.02, "volume_Å3_per_atom": 13.68, "volume_above_vegards_law_percent": -0.1, "mean_nearest_neighbour_distances_Å": {"In–O": 2.17, "Al–O": 1.96}}, "structure": {"cell": {"a": 3.177, "c": 18.781}, "sites": [["Ag", "3a", 0, 0, 0], [{"In": 0.733, "Al": 0.267}, "3b", 0, 0, 0.5], ["O", "6c", 0, 0, 0.1112]], "relaxed_in": "r²SCAN", "starting_structure": "one between the relaxed AgInO2 and AgAlO2, both begun in the structure of AgInO2, which is a measured one from the Crystallography Open Database"}, "ground_state": {"method": "r²SCAN", "program": "dft", "energy_above_hull_meV_per_atom": 32}, "notes_on_the_results": {"notes": ["The structure is the supercell's average, in AgInO2's symmetry, and the atoms lie up to 0.31 Å from its sites. A learned potential took the relaxation's first steps, and DFT finished it."]}, "run_times": {"this_property": ["r²SCAN single point, 6 runs: from 3 s (4 atoms, 196 k-points, spin-polarised) to 10 s (8 atoms, 128 k-points, spin-polarised, light settings) on 4 vCPUs (AMD EPYC), summing to 33 s.", "r²SCAN relaxation (4 atoms, 432 k-points, 5 steps): 5 s on 4 vCPUs (AMD EPYC).", "r²SCAN single point with band energies, 2 runs (4 atoms, 400 k-points): 5 s (bands at 33 k-points) and 9 s (bands at 214 k-points) on 4 vCPUs (AMD EPYC).", "The learned potential PET-MAD, first guess at the structure, which DFT may not use (4 atoms): 11 s on 4 vCPUs (AMD EPYC).", "r²SCAN single point, 4 runs (4 atoms): from 6 s (1,024 k-points) to 10 s (240 k-points) on 4 vCPUs (Intel Xeon), summing to 32 s.", "r²SCAN relaxation, 3 runs (4 atoms): from 7 s (196 k-points, 2 steps) to 10 s (196 k-points, 6 steps) on 4 vCPUs (Intel Xeon), summing to 26 s.", "r²SCAN relaxation (120 atoms, 2×2×2 k-mesh, 4 steps): 2.3 min on 16 vCPUs (Intel Xeon).", "r²SCAN single point with band energies, 4 runs (4 atoms): from 5 s (256 k-points, bands at 155 k-points) to 7 s (30 k-points, bands at 5 k-points) on 4 vCPUs (Intel Xeon), summing to 24 s.", "r²SCAN single point with band energies (120 atoms, 1 k-point, bands at 19 k-points): 4.4 min on 16 vCPUs (Intel Xeon).", "The learned potential PET-MAD, relaxations of the shaken end members, with the choice of their supercell (120 atoms): 67 s on 4 vCPUs (AMD EPYC).", "HSE06 single point with band energies, 4 runs (4 atoms, bands at 5 k-points): from 5 s to 16 s (both of those: 256 k-points) on 16 vCPUs, summing to 49 s.", "icet and the learned potential PET-MAD, search for a special quasirandom structure, and its relaxation to start DFT from (120 atoms): 1.7 min on 4 vCPUs (AMD EPYC).", "r²SCAN+SOC single point with band energies, 2 runs (4 atoms, 30 k-points, bands at 5 k-points): 8 to 12 s each on 4 vCPUs (Intel Xeon).", "HSE06 single point with unfolded bands (120 atoms, 1 k-point, bands at 5 k-points): 77 min on 16 vCPUs (Intel Xeon).", "Together these used 23 vCPU-hours.", "Its runs, timed or not, include those on its pure end members."]}}